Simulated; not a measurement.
{"formula": "Au6ZnGa2", "space_group": "C2/m", "property": "orbital make-up of the electronic states", "method": {"name": "r²SCAN, with Löwdin's projections of the states", "program": "our DFT code", "known_error": "In our tests on 61 crystals, our DFT code and VASP agreed within 0.05 eV on a centre and 1 point on a share nine times in ten, but another choice of orbitals often changes a share by 10 to 60% of itself, and typically moves a centre by 0.1 eV, or by 0.3 for an early metal's d and 0.7 for a metal's p."}, "notes": ["Our DFT code projects the states on free atoms' orbitals, made orthogonal by Löwdin's method, and our own script averages over energy, so counts and shares are approximate.", "A shell's centre is the mean energy of the middle 80% of its filled states, over all its element's atoms, and its marks are the means around their 10% and 90% points. Its count includes its share of the bonds, so a formally empty shell has one too.", "In our tests against measurement (in arXiv:1505.05245 and arXiv:2007.11150), r²SCAN put the d states of Zn and Cd 1.6 to 3.2 eV too high.", "Energies are from the Fermi level, and states are counted down to −12 eV, or −17 for Zn 3d, Ga 4s and Ga 4p. A shell may have gaps between its marks, so its centre is a mean and needn't be a level. Weight in a distant band can pull a mark far out, and the centre too.", "Densities of states are of both spins, and are converged to about 5%, except beside narrow peaks and in dips. Those at the Fermi level are averaged over about 0.1 eV, so beside a steep edge they take in its tail.", "These states are calculated without spin–orbit coupling, which would split Au 5d."], "caution": "Some of these results are doubtful; see the notes after them.", "values": {"filled_shells": {"Au 5d": {"electrons_per_atom": 9.7, "centre_eV": -4.66, "lower_mark_eV": -6.3, "upper_mark_eV": -3.0}, "Zn 3d": {"electrons_per_atom": 10.0, "centre_eV": -7.53, "lower_mark_eV": -7.8, "upper_mark_eV": -6.5}, "Ga 4s": {"electrons_per_atom": 1.4, "centre_eV": -6.46, "lower_mark_eV": -9.3, "upper_mark_eV": -1.1}, "Ga 4p": {"electrons_per_atom": 2.3, "centre_eV": -3.93, "lower_mark_eV": -7.4, "upper_mark_eV": -0.7}}, "states_at_the_fermi_level_per_eV_per_atom": 0.26, "mean_states_per_eV_per_atom_in_ranges_from_the_fermi_level": {"−1.5 to 0 eV": 0.3, "−0.3 to 0 eV": 0.25, "0 to 0.3 eV": 0.28, "0 to 1.5 eV": 0.31}, "shares_at_the_fermi_level_percent": {"Ga 4p": 31, "Au 5d": 18, "Ga 4s": 10, "the rest": 41}, "states_at_the_fermi_level_per_eV_per_atom_of_its_element": {"Au 5d": 0.07, "Zn 3d": 0.005, "Ga 4s": 0.12, "Ga 4p": 0.36}}, "structure": {"cell": {"a": 11.859, "b": 4.15, "c": 7.673, "beta": 116.22}, "sites": [["Au", "4i", 0.048, 0, 0.3617], ["Au", "4i", 0.2948, 0, 0.4092], ["Au", "4i", 0.4049, 0, 0.1096], ["Zn", "2a", 0, 0, 0], ["Ga", "4i", 0.2059, 0, 0.7917]], "relaxed_in": "r²SCAN", "starting_structure": "a calculated one from the Alexandria database"}, "ground_state": {"method": "r²SCAN", "program": "our DFT code", "energy_above_hull_meV_per_atom": 79, "magnetic_order": "none"}, "notes_on_the_results": {"notes": ["Within 1.5 eV of the Fermi level the density of states, per eV and atom and averaged over about 0.1 eV, is highest (0.36) at −1.40 eV. Within 1.5 eV of the Fermi level it is lowest (0.25) at −0.10 eV.", "The rest of the states lies in shells that aren't named, such as most elements' outer s, or in no orbital, as between the atoms. At the Fermi level it is so large that the named shells are a poor description. Most metals' empty p shells aren't projected on, so their neighbours' counts and shares take in part of that weight."]}, "run_times": {"this_property": ["Our DFT code, r²SCAN single point with density of states (9 atoms, 9×9×9 k-mesh, 17×17×17 k-mesh for the density of states): 2.4 min on 16 vCPUs (Intel Xeon)."]}}